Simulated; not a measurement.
{"fragment": "N2", "formula": "N2", "covered_by": "(EtCp)*, 3 in the cell, or 1.9 a nm²", "abbreviations": {"EtCp": "ethylcyclopentadienyl, C7H9"}, "face": "Ru(0001)", "about": "Part of a network of reactions for the thermal atomic layer deposition of Ru on itself. The slab was cut from the crystal at rev-vdW-DF2's lattice (a = 2.711, c = 4.276 Å), and is 6.4 Å thick, with its lowest 50% of atoms held. In rev-vdW-DF2's tests of this slab with Cl, CO and an adatom, a finer k-mesh than the energies' moved an energy of adsorption by up to 0.01 eV (0.5%), a wider cell (where the site was the same) by 0.01 eV (0.6%), and more held layers by 0.07 eV (3.3%), where the percentages are of those energies' mean size.", "method": "Plane-wave PAW DFT in our DFT code. rev-vdW-DF2 made the structures and vibrations, from starts that learned potentials proposed, and r²SCAN+rVV10, optB88-vdW and RPBE are single points on those structures. optB88-vdW is close kin to rev-vdW-DF2, so their agreement shows little. RPBE has no dispersion, so it binds large fragments too weakly, to the slab and to each other. A star marks what is adsorbed. Energies are electronic, with no zero-point energy unless they say so. PET-MAD ran with D3 dispersion. The slab is Ru100, with its lowest 50 atoms held, in a cell of 1.59 nm² by 25 Å, with a dipole correction. Its k-mesh is 2×2 shifted for structures and 3×3 shifted for energies, which are extrapolated from a Gaussian smearing of 0.2 eV. Each energy had a search for lower electronic states. rev-vdW-DF2's also tested for a magnet, and the other methods have spin only where it found one. In a bond or a structure the slab's atoms are marked (s) and the layer's (l), and z is from the slab's highest atom under the layer alone. Atoms count as bonded within 1.22 times the sum of their covalent radii plus 0.1 Å, and hollows of different stacking aren't told apart. Wavenumbers are with the slab held still, so by the reduced mass the stretch of a bond to one of its atoms is too low, by up to about half where that atom is much the lighter. The layer is held still too, so the stretch of a heavy atom's bond to one of its light atoms can be several times too low. The layer's copies are spectators, and whatever the equation names is added to them. Every structure has that same count, which stay whole on the slab but are arranged anew, and its energy is taken against the layer alone, as its own search arranged it, which needn't be the lowest way. What is added can squeeze the spectators into the rest of a small cell, which can cost more than on a wide face at this coverage. Only a metal atom that is added, bare or in a complex, may bond to spectators, and not if one of its ligands is their like. Any other bond to one counts as another species, and so as another step. Whether such a layer would form, or last at a process's temperature, isn't tested here.", "the_layer_alone_in_rev-vdW-DF2": {"copies_by_their_bonds": {"C to 1 Ru (×4); C to 2 Ru": 2, "C to 1 Ru (×5)": 1}}, "known_errors": ["Against 9 binding energies of H, O and small molecules on Ru, Rh and Ir, derived from measurements, the mean absolute error was 0.33 eV (29% of the mean size) in rev-vdW-DF2, 0.49 (43%) in r²SCAN+rVV10, 0.33 (29%) in optB88-vdW and 0.29 (25%) in RPBE. In rev-vdW-DF2, all of them were too strong. RPBE's error is mostly that of NH₃ and two alkanes, which it binds too weakly or not at all. In rev-vdW-DF2, 7 differences between them of over 0.2 eV (0.61 on average) were 25% off, and 100% had the right sign. So rev-vdW-DF2 missed our pass mark (0.2 eV and 25%, with differences under 50% off and 85% right in sign). Trends between faces are barely tested. No measured case had a halogen, a precursor or a large ligand, or was on Mo or a compound.", "That check is of clean faces. Among spectators only two values were checked, water's binding among O on Ru and CO's barrier to burning among O on Rh (with 0.44 of a layer, against the measured 0.5), and the mean absolute error was 0.18 eV (20% of the mean size) in rev-vdW-DF2, 0.33 (37%) in r²SCAN+rVV10, 0.18 (21%) in optB88-vdW and 0.27 (30%) in RPBE. These are too few for a pass.", "A lower arrangement may exist. A fragment that is no step's reactant has seldom had such a start.", "Of 161 random states and tops on covered faces, a search twice as long from another seed found one lower by over 0.1 eV for 29 (18%), by 1.12 eV at most, and only a higher one for 25. It found one for 1 of the 2 that had none.", "In 14 random cases with no spin in the narrower cells, VASP's r²SCAN+rVV10 gave the saddles' heights over their two ends within 0.008 eV of this program's on average (1.0% of their mean size), and 0.04 eV at worst."], "search": "The learned potential PET-MAD relaxed 73 starts, and then 48 changes to the lowest. Another learned potential relaxed the lowest again. DFT relaxed 4 of the proposed structures.", "reaction": "N2(g) → N2*", "its_energy_eV": {"covered": {"rev-vdW-DF2": -0.84, "r²SCAN+rVV10": -0.94, "optB88-vdW": -0.86, "RPBE": -0.17, "range": "0.77 eV, 110% of their mean size (0.10 eV without RPBE)", "signs": "agree"}, "clean": {"rev-vdW-DF2": -0.74, "r²SCAN+rVV10": -0.84, "optB88-vdW": -0.73, "RPBE": -0.31}}, "rise_from_the_clean_face_eV": {"rev-vdW-DF2": -0.1, "r²SCAN+rVV10": -0.1, "optB88-vdW": -0.13, "RPBE": 0.14, "range": "0.27 eV, 230% of their mean size (0.03 eV without RPBE)", "signs": "differ, but only by RPBE's"}, "in_rev-vdW-DF2": {"bonded": "N to 1 Ru", "bonded_on_the_clean_face": "N to 1 Ru", "bonds_to_the_slab_Å": {"N2–Ru(s)": [1.93]}, "own_bonds_Å": {"N1–N2": 1.13}, "bader_charge_e": -0.36, "bader_charges_e": {"N1": -0.06, "N2": -0.3}, "work_function_eV": {"the_layer_alone": 3.76, "with_it": 3.86}, "wavenumbers_cm-1": "80 104 369 373 389 2040", "to_the_nearest_spectators_Å": ["N2–H(l) 2.72", "N1–H(l) 2.73", "N1–H(l) 3.47"], "structure_Å": "N1 0.00 0.00 3.05; N2 0.00 -0.01 1.92; Ru(s) -0.02 -0.01 -0.01; H(l) 0.52 -2.66 2.27; H(l) -1.96 1.82 2.53; H(l) 3.39 -0.47 2.48"}, "notes": ["Some of the clean face's values are from a cell of another width."], "run_times": ["a search for a fragment's layers with the learned potential PET-MAD (244 atoms): 4,527 s on 16 vCPUs (AMD EPYC).", "anneals by molecular dynamics, and relaxations with a learned potential, and not DFT (148 atoms): 138 s on one shared H100.", "relaxations with a learned potential, and not DFT, 2 runs (148 to 150 atoms): 2 to 3 s each on one shared H100.", "rev-vdW-DF2 relaxation of a slab in our DFT code, 8 runs (148 to 150 atoms): 498 to 1,981 s each on 16 vCPUs (AMD EPYC, Intel Xeon).", "rev-vdW-DF2 single point on a slab in our DFT code, with a search for lower electronic states, 4 runs (148 to 150 atoms): 71 to 1,101 s each on 16 vCPUs (AMD EPYC, Intel Xeon).", "a search for a fragment's poses with the learned potential PET-MAD (102 atoms): 145 s on 16 vCPUs (Intel Xeon).", "a search for a fragment's poses among spectators with the learned potential PET-MAD (150 atoms): 665 s on 16 vCPUs (AMD EPYC).", "r²SCAN+rVV10 single point on a slab in our DFT code, with a search for lower electronic states, 2 runs (148 to 150 atoms): 371 to 748 s each on 16 vCPUs (AMD EPYC, Intel Xeon).", "optB88-vdW single point on a slab in our DFT code, with a search for lower electronic states, 2 runs (148 to 150 atoms): 160 to 344 s each on 16 vCPUs (AMD EPYC, Intel Xeon).", "RPBE single point on a slab in our DFT code, with a search for lower electronic states, 2 runs (148 to 150 atoms): 97 to 166 s each on 16 vCPUs (AMD EPYC, Intel Xeon).", "rev-vdW-DF2 force constants of an adsorbate by finite differences in our DFT code (150 atoms): 528 s on 16 vCPUs (AMD EPYC)."]}